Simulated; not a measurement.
{"formula": "KSrMoF6", "space_group": "P-31c", "property": "relaxed structure and formation energy", "method": {"name": "r²SCAN+U (U = 2.7 eV on Mo)", "program": "dft", "known_error": "On oxides and halides with a U in our tests, it missed measured formation enthalpies by 0.03 eV per atom and volumes by 1% on average. Its competing phases and elements may have used any of our builds. Put on one zero, their energies agreed within 0.13 meV per atom in nine of ten, but about one magnetic run in fifty ended in another state."}, "notes": ["A learned potential took the relaxation's first steps, and DFT finished it. No distortion of lower symmetry was looked for, except any that an order of spins or orbitals brings, so the crystal may be unstable against one.", "The hull is built from a list of measured and predicted phases of these elements, in the same method. Most of those were relaxed by a learned potential and then loosely by DFT, which in a few left the potential's cell as it was.", "The energies of the metals with a U, and of O₂, F₂ and Cl₂, each have a shift that is fitted to measured formation enthalpies.", "In our tests on fluorides of Cr and Co, the method favoured the metal's higher valence by about 0.2 eV per metal atom, which bears on the energy above the hull.", "The formation energy is relative to bcc K, fcc Sr (ferromagnetic in r²SCAN, unlike the real metal; the moments lower that metal by about 8 meV per Sr atom), Mo's fitted energy and F₂'s fitted energy.", "Our list of phases has no other structure of this formula, so none was compared.", "The gap in r²SCAN+U may be too narrow, but a U on Mo or W can also open a gap in a crystal that is really a metal.", "r²SCAN+U can choose the wrong magnetic order, or give one to a crystal that really has none."], "caution": "Some of these results are doubtful; see the notes after them.", "structure": {"cell": {"a": 6.181, "c": 9.786}, "sites": [["K", "2b", 0, 0, 0], ["Sr", "2c", "1/3", "2/3", 0.25], ["Mo", "2d", "2/3", "1/3", 0.25], ["F", "12i", 0.0425, 0.3854, 0.6396]], "relaxed_in": "r²SCAN+U (U = 2.7 eV on Mo)", "before_relaxation": {"source": "a calculated one from the Alexandria database", "space_group": "P-31c", "cell": {"a": 6.24, "c": 10.172}, "sites": [["K", "2b", 0, 0, 0], ["Sr", "2c", "1/3", "2/3", 0.25], ["Mo", "2d", "2/3", "1/3", 0.25], ["F", "12i", 0.04, 0.3844, 0.641]]}}, "values": {"formation_energy_eV_per_atom": -3.311, "energy_above_hull_meV_per_atom": 54, "band_gap_eV": 4.25, "gap_is_direct": true, "least_direct_gap_eV": 4.25, "density_g_per_cm3": 3.45, "volume_Å3_per_atom": 17.99, "magnetic_order": "ferromagnetic", "kind_of_order_is_decided_in_this_method": false, "net_moment_μB_per_formula_unit": 3.0, "dimensions_of_bonding": 3, "is_polar": false, "nearest_neighbours_Å": {"Mo–F": 2.07, "Sr–F": 2.43, "K–F": 2.64}, "neighbours": {"K": "6 F at 2.64 Å [KF₆ octahedron, angles 84 to 96°]", "Sr": "6 F at 2.43 Å", "Mo": "6 F at 2.07 Å [MoF₆ octahedron, angles 83 to 95°]", "F": "1 Mo at 2.07 Å, 1 Sr at 2.43 Å and 1 K at 2.64 Å"}, "shortest_distances_of_other_pairs_Å": {"Sr–Mo": 3.57}, "lowest_mixture_of_other_formulas": [{"formula": "KMoF4", "space_group": "Cmcm", "share_of_atoms": 0.667, "formation_energy_eV_per_atom": -2.921, "structure_is_from": "our own calculations"}, {"formula": "SrF2", "space_group": "Fm-3m", "share_of_atoms": 0.333, "formation_energy_eV_per_atom": -4.254, "structure_is_from": "the Materials Project"}], "energy_above_that_mixture_meV_per_atom": 54}, "notes_on_the_results": {"notes": ["The lowest orders that were compared lie within 1 meV per magnetic atom of each other, so in this method the crystal would order only below about 10 K, if at all, unless other pairs of spins couple more strongly.", "Through its 6 F, Sr shares edges with 3 Mo. Through its 6 F, Mo shares edges with 3 Sr. That count leaves out K.", "The magnetic order is undecided, since the lowest states are too close to rank with confidence.", "The gap depends on the order: in r²SCAN+U and on the same k-points, another state, with opposed spins and no net moment, has a gap that is 0.11 eV wider.", "Occupations of the d shells' natural orbitals, out of 1 for each spin, with U = 2.7 eV on Mo: Mo, majority 0.99 × 2, 0.98, 0.23 × 2 and minority 0.20 × 2, 0.09 × 2, 0.08.", "The band gap is direct, at Γ. Both edges of the gap belong to the majority spin."]}, "run_times": {"relaxation_and_ground_state": ["The learned potential PET-MAD, first guess at the structure, which DFT may not use (18 atoms): 13 s on 4 vCPUs (AMD EPYC).", "r²SCAN+U single point, 3 runs (18 atoms, spin-polarised): from 18 s to 26 s (both of those: 32 k-points, light settings) on 4 vCPUs (Intel Xeon), summing to 64 s.", "r²SCAN+U single point, 6 runs (spin-polarised): from 8 s to 28 s (both of those: 36 atoms, 16 k-points, light settings) on 16 vCPUs, summing to 1.7 min.", "r²SCAN+U relaxation (18 atoms, 48 k-points, spin-polarised, 7 steps): 15 s on 16 vCPUs (Intel Xeon).", "r²SCAN+U single point (18 atoms, 32 k-points, light settings): 24 s on 4 vCPUs (Intel Xeon).", "r²SCAN+U single point with band energies, 2 runs (18 atoms, 144 k-points, spin-polarised): 20 s (bands at 51 k-points) and 29 s (bands at 3 k-points) on 16 vCPUs (Intel Xeon).", "Together these used 51 vCPU-minutes."]}}